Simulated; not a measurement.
{"formula": "PdCu", "space_group": "Pm-3m", "property": "shifts of the vibrations at Γ with pressure", "method": {"name": "harmonic modes at Γ, from force constants by perturbation theory in r²SCAN, in cells with 2% less and more volume, with the shape and atoms relaxed", "program": "The DFT code, with our own scripts for the modes and their slopes", "known_error": "In our only test on a metal, Sb, the slope was nearly twice the measured one, while in 14 insulators without moments, half of 62 measured slopes, all under 10 cm⁻¹ per GPa, were met within 0.4."}, "notes": ["A Grüneisen parameter is −d ln ν/d ln V, and a slope is that times the frequency over the bulk modulus, both at zero pressure and 0 K.", "In our tests, two codes' Grüneisen parameters differed by up to 0.15 for lines above 170 cm⁻¹, and mostly by up to 0.4 for those from 90 to 150, and none under 90 was compared.", "The k-points can move a metal's low modes far: in our tests a denser mesh raised one by half in one metal, and made a large imaginary one real in another."], "caution": "Some of these results are doubtful; see the notes after them.", "structure": {"cell": {"a": 2.98}, "sites": [["Pd", "1a", 0, 0, 0], ["Cu", "1b", 0.5, 0.5, 0.5]], "relaxed_in": "r²SCAN", "starting_structure": "a measured one from the Crystallography Open Database"}, "values": {"highest_mode_slope_cm-1_per_GPa": 2.8, "highest_mode_gruneisen_parameter": 2.28, "least_gruneisen_parameter_of_modes_from_50_cm-1": 2.28, "modes": [{"frequency_cm-1": 213, "symmetry": "T1u", "allowed_in": "infrared", "gruneisen_parameter": 2.28, "slope_cm-1_per_GPa": 2.8, "kinetic_energy_and_motion": "Cu 63%, Pd 37%"}], "bulk_modulus_GPa": 173}, "ground_state": {"method": "r²SCAN", "program": "dft", "energy_above_hull_meV_per_atom": 0, "magnetic_order": "none"}, "notes_on_the_results": {"notes": ["If it's really a metal, free electrons largely hide the infrared lines.", "A separate calculation of its harmonic spectrum, by frozen waves, found no imaginary mode at its own wavevectors.", "The remaining notes are on the crystal's structure and ground state.", "Learned potentials relaxed some other structures of this formula and put them higher, and DFT didn't calculate them, so one may still be lower."]}, "run_times": {"this_property": ["r²SCAN relaxation in a fixed cell, 3 runs (2 atoms, 8,788 k-points, 1 step): 6 to 7 s each on 4 vCPUs (Intel Xeon), summing to 20 s.", "r²SCAN DFPT Γ-point phonons with their ground state, 3 runs (2 atoms, 8,788 k-points): 18 to 27 s each on 16 vCPUs, summing to 69 s.", "Together these used 20 vCPU-minutes."]}}